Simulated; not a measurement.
{"formula": "MnPt3Sb8", "space_group": "R-3", "property": "Mössbauer parameters", "of": {"nucleus": "121Sb"}, "method": {"name": "r²SCAN", "program": "dft", "known_error": "In our tests its isomer shifts missed 16 measured ones by 0.5 mm/s on average, and its quadrupole couplings missed 83 measured ones of various elements, three of them Sb's, by 10% in the median."}, "notes": ["The parameters are for atoms at rest. Velocities are for the γ ray of 37.13 keV. The coupling is eQVzz, for the ground level's tabulated quadrupole moment Q of −543 mb (Stone, IAEA, INDC(NDS)-0833, 2021). A site's number counts its element's sites in the structure's order.", "The hyperfine field rests on the calculated magnetic order, leaves out its orbital and dipolar parts, and isn't given as a value. At Sb in Pd₂MnSb it was 15% too large (Phys. Rev. C 13, OSTI 7362589).", "The isomer shift is against InSb, from the density at the nucleus by a straight line that is fitted to the measured shifts of 16 sites. In our tests that line put InSb itself at +0.47 mm/s, and not at zero. How well it ranks similar crystals hasn't been tested.", "Spin–orbit coupling is left out, which can move the gradients at and beside Pt and Sb. In our tests it moved some heavy elements' by next to nothing, and Bi's in Bi₂Se₃ by over half.", "The gradients are those of the magnetic state, whose order, uneven filling of the orbitals or slight distortion can give a site a gradient or an asymmetry that the structure's symmetry forbids.", "Where the asymmetry is near 1, the signs and Vzz's axis say little.", "The remaining notes are on the crystal's structure and ground state.", "r²SCAN can give a metal moments that are too large, or that the real one lacks, and can choose the wrong order."], "values": {"sites": {"Sb1": {"isomer_shift_mm_per_s": -0.43, "quadrupole_coupling_mm_per_s": -2.51, "Vzz_1e21_V_per_m2": 5.73, "asymmetry": 0, "Vzz_axis": "along c (towards a neighbouring Sb)", "contact_hyperfine_field_T": null}, "Sb2": {"isomer_shift_mm_per_s": -0.47, "quadrupole_coupling_mm_per_s": 4.73, "Vzz_1e21_V_per_m2": -10.8, "asymmetry": 0.85, "Vzz_axis": "towards a neighbouring Mn", "contact_hyperfine_field_T": null}}, "mean_isomer_shift_mm_per_s": -0.46}, "structure": {"cell": {"a": 9.255, "c": 11.264}, "sites": [["Mn", "3a", 0, 0, 0], ["Pt", "9e", 0.5, 0, 0], ["Sb", "6c", 0, 0, 0.3747], ["Sb", "18f", -0.0004, 0.2522, 0.1248]], "relaxed_in": "r²SCAN", "starting_structure": "a calculated one, made by putting other elements into a structure from the Materials Project or the Crystallography Open Database and relaxing it with the learned potential PET-OMat"}, "ground_state": {"method": "r²SCAN", "program": "dft", "energy_above_hull_meV_per_atom": 31, "magnetic_order": "antiferromagnetic"}, "notes_on_the_results": {"notes": ["At Sb1 the calculation gives a contact hyperfine field of size 0.6 T.", "At Sb2 the calculation gives a contact hyperfine field of size 7.6 T.", "By Löwdin's projections, Sb1's valence shell holds 1.72 s and 3.28 p electrons, of which the p orbital along the axis of Vzz holds 1.00 electrons, and the two across it 1.14 each on average; Sb2's valence shell holds 1.73 s and 3.38 p electrons, of which the p orbital along the axis of Vzz holds 1.23 electrons, and the two across it 1.08 each on average. These counts move charge from anions to cations, so they compare only between sites with like neighbours, and to about 0.03 electron. In our tests an imbalance of under 0.2 electron followed the gradient poorly. In a few test crystals an s electron was worth about −19 mm/s of shift, and a p electron +1."]}, "run_times": {"this_property": ["r²SCAN single point with electric field gradients, 2 runs (24 atoms, spin-polarised): 41 s (162 k-points) and 63 s (7×7×7 k-mesh) on 16 vCPUs (AMD EPYC).", "r²SCAN single point (24 atoms, 162 k-points, spin-polarised): 94 s on 16 vCPUs (Intel Xeon).", "Together these used 53 vCPU-minutes."]}}